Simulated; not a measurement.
{"formula": "RbZr2(PO4)3", "space_group": "R-3c", "property": "point defect", "of": {"defect": "interstitial H"}, "method": {"name": "HSE06 supercell at one k-point, with the atoms held where r²SCAN left them after a search in PBEsol, and corrected for its size", "program": "VASP 6.6.1, with our DFT code for the band gap and the permittivities, and pydefect 0.10.1 for the correction", "known_error": "Hydrogen's levels were 0.09 eV from measured ones on average in eight semiconductors, though in wide gaps it came out deep where a shallow state is also seen."}, "notes": ["Charges from +1 to −1 were calculated, in a supercell of 108 atoms whose images lie 9.6 Å apart. There, at one mean-value k-point, away from Γ, VASP relaxed twelve defect structures with PBEsol, and then, with r²SCAN, the best at each charge that the defect held. A relaxation stops, often at its first step in the second functional, once it is predicted to gain under 4 meV more in the first or 8 meV in the second, and that gain is counted. One that runs out of steps may have up to 50 meV left. The size correction (after Kumagai and Oba) uses a static permittivity of 9.5 to 9.7 by axis.", "Only its likeliest places were calculated, so a lower one may have been missed. Only the nearest neighbours are listed, so longer bonds may be left out.", "The remaining notes are on the crystal's structure and ground state.", "The gap in r²SCAN is typically 20 to 30% too narrow, by our tests."], "caution": "Some of these results are doubtful; see the notes after them.", "structure": {"cell": {"a": 8.707, "c": 24.529}, "sites": [["Rb", "6b", 0, 0, 0], ["Zr", "12c", 0, 0, 0.1511], ["P", "18e", 0.2848, 0, 0.25], ["O", "36f", 0.0262, 0.2017, 0.9004], ["O", "36f", 0.0548, 0.2143, 0.2009]], "relaxed_in": "r²SCAN", "starting_structure": "a calculated one from the Materials Cloud three-dimensional crystals database, as copied in the data set Massive Atomic Diversity"}, "values": {"host_band_gap_eV": 6.33, "stable_charges": [1, -1], "transition_levels": [{"charges": "+1/-1", "above_valence_band_eV": 4.44, "below_conduction_band_eV": 1.88}]}, "ground_state": {"method": "r²SCAN", "program": "our DFT code", "energy_above_hull_meV_per_atom": 0, "magnetic_order": "none"}, "notes_on_the_results": {"notes": ["VASP then ran HSE06 on three of the defect's structures and on the perfect cell, with the atoms held. Those are the states that were stable in r²SCAN or might become so, and the hybrid hasn't tested any other charge. The valence-band top is the perfect cell's highest level, moved by r²SCAN's step from its k-point to the true top, and the gap of 6.3 eV is HSE06's by our DFT code.", "As the Fermi level rises through the gap, the defect's charge goes from +1 to −1. (+1/−1) lies 4.44 eV above the valence-band top and 1.88 eV below the conduction-band bottom. It takes more than one electron at once (negative U), and there the charge 0 lies 0.77 eV higher.", "Counting from the valence-band top, the study from r²SCAN's energies, in the same gap, has (+1/−1) at 4.30 eV.", "At a charge of +1, it has 1 O at 0.98 Å. At a charge of −1, it has 1 Zr at 1.86 Å.", "HSE06 often makes so wide a gap too narrow, by a few tenths of an eV or, in the widest, by over 2 eV, so levels may lie further from one edge or both than is given, and one just inside the true gap may be missed."]}, "run_times": {"this_property": ["Our DFT code, r²SCAN single point (36 atoms, 25 k-points): 17 s on 4 vCPUs (Intel Xeon).", "Our DFT code, HSE06 single point with band energies (36 atoms, 16 k-points, bands at 2 k-points): 89 s on 16 vCPUs (AMD EPYC).", "Our DFT code, r²SCAN single point with band energies (36 atoms, 50 k-points, bands at 4 k-points): 13 s on 16 vCPUs (Intel Xeon).", "Our DFT code, r²SCAN DFPT Γ-point phonons, permittivity and Born charges with their ground state (36 atoms, 25 k-points, further k-points of its own for the field's response): 81 s on 16 vCPUs (AMD EPYC).", "pydefect, finite-size charge corrections, 14 runs: 2 to 4 s each on 4 vCPUs, summing to 37 s.", "Its runs, timed or not, include those on the perfect crystal, and the semilocal search for the defect's structures."]}}